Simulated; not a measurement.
{"formula": "Na2CuNiF6", "space_group": "P2_1/c", "property": "relaxed structure and formation energy", "method": {"name": "r²SCAN+U (U = 2.4 eV on Ni)", "program": "dft", "known_error": "On oxides and halides with a U in our tests, it missed measured formation enthalpies by 0.03 eV per atom and volumes by 1% on average. Its competing phases and elements may have used any of our builds. Put on one zero, their energies agreed within 0.13 meV per atom in nine of ten, but about one magnetic run in fifty ended in another state."}, "notes": ["A learned potential took the relaxation's first steps, and DFT finished it. No distortion of lower symmetry was looked for, except any that an order of spins or orbitals brings, so the crystal may be unstable against one.", "The hull is built from a list of measured and predicted phases of these elements, in the same method. Most of those were relaxed by a learned potential and then loosely by DFT, which in a few left the potential's cell as it was.", "The energies of the metals with a U, and of O₂, F₂ and Cl₂, each have a shift that is fitted to measured formation enthalpies.", "In our tests on fluorides of Cr and Co, the method favoured the metal's higher valence by about 0.2 eV per metal atom, which bears on the energy above the hull.", "A label such as F1 counts that element's sites, in the structure's order.", "The formation energy is relative to bcc Na, fcc Cu, Ni's fitted energy and F₂'s fitted energy.", "Our list of phases has no other structure of this formula, so none was compared.", "r²SCAN+U can choose the wrong magnetic order, or give one to a crystal that really has none."], "caution": "Some of these results are doubtful; see the notes after them.", "values": {"formation_energy_eV_per_atom": -2.46, "energy_above_hull_meV_per_atom": 10, "band_gap_eV": 1.32, "gap_is_direct": true, "least_direct_gap_eV": 1.32, "density_g_per_cm3": 4.09, "volume_Å3_per_atom": 11.47, "magnetic_order": "antiferromagnetic", "kind_of_order_is_decided_in_this_method": true, "net_moment_μB_per_formula_unit": 0.0, "dimensions_of_bonding": 3, "is_polar": false, "nearest_neighbours_Å": {"Cu–F": 1.92, "Ni–F": 1.96, "Na–F": 2.23}, "neighbours": {"Na": "8 F at 2.23 to 2.94 Å [1 more F at 3.12 Å]", "Cu": "6 F (2 at 1.92, 2 at 1.94 and 2 at 2.25 Å) [CuF₆ octahedron, uneven bonds, angles 85 to 95°]", "Ni": "6 F (2 at 1.96, 2 at 2.02 and 2 at 2.03 Å) [NiF₆ octahedron]", "F1": "1 Cu at 1.92 Å, 1 Ni at 2.02 Å (Cu–F–Ni 146°) and 3 Na (1 at 2.32, 1 at 2.53 and 1 at 2.76 Å)", "F2": "1 Cu at 1.94 Å, 1 Ni at 2.03 Å (Cu–F–Ni 144°) and 3 Na (1 at 2.30, 1 at 2.46 and 1 at 2.94 Å)", "F3": "1 Ni at 1.96 Å, 2 Na at 2.23 and 2.29 Å and 1 Cu at 2.25 Å"}, "shortest_distances_of_other_pairs_Å": {"Na–Cu": 3.11, "Na–Ni": 3.17, "Na–Na": 3.62, "Cu–Ni": 3.77}, "lowest_mixture_of_other_formulas": [{"formula": "NaCuF3", "space_group": "P-1", "share_of_atoms": 0.5, "formation_energy_eV_per_atom": -2.33, "structure_is_from": "the Materials Project"}, {"formula": "NaNiF3", "space_group": "Pnma", "share_of_atoms": 0.5, "formation_energy_eV_per_atom": -2.61, "structure_is_from": "the Materials Project"}], "energy_above_that_mixture_meV_per_atom": 10}, "structure": {"cell": {"a": 5.23, "b": 5.435, "c": 9.53, "beta": 122.14}, "sites": [["Na", "4e", 0.2237, 0.0582, 0.745], ["Cu", "2a", 0, 0, 0], ["Ni", "2d", 0.5, 0, 0.5], ["F", "4e", 0.1396, 0.2092, 0.4472], ["F", "4e", 0.2324, 0.6991, 0.4385], ["F", "4e", 0.3756, 0.0409, 0.2674]], "relaxed_in": "r²SCAN+U (U = 2.4 eV on Ni)", "before_relaxation": {"source": "a calculated one from the Alexandria database", "space_group": "P2_1/c", "cell": {"a": 5.293, "b": 5.496, "c": 9.735, "beta": 121.66}, "sites": [["Na", "4e", 0.2246, 0.0571, 0.7447], ["Cu", "2a", 0, 0, 0], ["Ni", "2d", 0.5, 0, 0.5], ["F", "4e", 0.1355, 0.2087, 0.4456], ["F", "4e", 0.2297, 0.6972, 0.436], ["F", "4e", 0.3799, 0.0423, 0.2715]]}}, "notes_on_the_results": {"notes": ["Through its 8 F, Na shares faces with 1 Cu and 1 Ni, edges with 4 Na, 2 Cu and 2 Ni, and corners with 6 Na, 1 Cu and 1 Ni. Through its 6 F, Cu shares faces with 2 Na, edges with 4 Na, and corners with 2 Na and 6 Ni. Through its 6 F, Ni shares faces with 2 Na, edges with 4 Na, and corners with 2 Na and 6 Cu.", "Occupations of the d shells' natural orbitals, out of 1 for each spin, with U = 2.4 eV on Ni: Ni, majority 1.00 × 3, 0.99 × 2 and minority 1.00 × 3, 0.12, 0.09.", "The band gap is direct, at the zone-boundary point k = (0.5, 0.5, 0). The conduction bands are as low at the zone-boundary point k = (0, 0.5, 0.5), to within 0.01 eV. Here k is in the reciprocal axes of the conventional cell.", "The crystal has moments on Cu, which has no U, and in our tests on such compounds the gap in r²SCAN+U was typically a third of HSE06's."]}, "run_times": {"relaxation_and_ground_state": ["The learned potential PET-OMat, first guess at the structure, which DFT may not use (20 atoms): 10 s on 4 vCPUs (AMD EPYC).", "r²SCAN+U single point, 20 runs: from 9 s (20 atoms, 24 k-points, spin-polarised, light settings) to 50 s (40 atoms, 12 k-points, spin-polarised, light settings) on 4 vCPUs, summing to 11 min.", "r²SCAN+U single point, 6 runs (spin-polarised): from 18 s (40 atoms, 16 k-points, light settings) to 41 s (20 atoms, 168 k-points) on 16 vCPUs (Intel Xeon), summing to 2.9 min.", "r²SCAN+U relaxation, 3 runs (20 atoms, 36 k-points, spin-polarised, 6 steps): 20 to 21 s each on 16 vCPUs (Intel Xeon), summing to 62 s.", "r²SCAN+U single point with band energies, 2 runs (20 atoms, 168 k-points, spin-polarised): 43 s (bands at 31 k-points) and 59 s (bands at 153 k-points) on 16 vCPUs (Intel Xeon).", "Together these used 2.2 vCPU-hours."]}}